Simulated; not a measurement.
{"formula": "La6Ir3Sn", "space_group": "P2_1/m", "property": "Bader charges", "method": {"name": "r²SCAN, with Bader's analysis of the density", "program": "our DFT code", "known_error": "In our tests on over 100 crystals, our DFT code's and VASP's mean charges of an element differed by 0.01 e in the median, and by about 0.3 e at most, in perchlorates, where our DFT code's match a calculation with all the electrons."}, "notes": ["Sites are numbered by element in the order of the structure's list, and are given only where an element's atoms differ by 0.05 e or more.", "A Bader charge is not an oxidation state: in a salt it's usually smaller, and in an alloy it also counts how the atoms share the space.", "Our own script averages the atoms' charges, and gives any maximum of the density on a bond between two like atoms of a non-metal or metalloid to those atoms.", "Electrons between the atoms, as in an electride, count as an atom's unless the density has a maximum there.", "The values leave out spin–orbit coupling."], "values": {"mean_charges_e": {"La": 1.29, "Ir": -2.01, "Sn": -1.71}, "charges_of_unlike_sites_e": {"La1": 1.21, "La2": 1.31, "La3": 1.35, "La4": 1.29, "La5": 1.28, "La6": 1.31, "Ir1": -2.01, "Ir2": -1.96, "Ir3": -2.07}, "mean_basin_volumes_Å3": {"La": 25.9, "Ir": 35.6, "Sn": 43.3}}, "structure": {"cell": {"a": 11.89, "b": 4.361, "c": 12.377, "beta": 107.76}, "sites": [["La", "2e", 0.0347, 0.25, 0.3964], ["La", "2e", 0.1046, 0.25, 0.9451], ["La", "2e", 0.3635, 0.25, 0.5397], ["La", "2e", 0.5797, 0.25, 0.9134], ["La", "2e", 0.7136, 0.25, 0.2344], ["La", "2e", 0.7872, 0.25, 0.7386], ["Ir", "2e", 0.0438, 0.25, 0.1654], ["Ir", "2e", 0.3413, 0.25, 0.9154], ["Ir", "2e", 0.8166, 0.25, 0.5018], ["Sn", "2e", 0.4469, 0.25, 0.3023]], "relaxed_in": "r²SCAN", "starting_structure": "a calculated one from the Alexandria database"}, "ground_state": {"method": "r²SCAN", "program": "our DFT code", "energy_above_hull_meV_per_atom": 19, "magnetic_order": "none"}, "run_times": {"this_property": ["Our DFT code, r²SCAN single point with Bader charges (20 atoms, 144 k-points): 37 s on 16 vCPUs (AMD EPYC)."]}}